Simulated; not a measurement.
{"formula": "Co6Si2B", "space_group": "P-62m", "property": "altermagnetism and spin splitting", "method": {"name": "r²SCAN", "program": "dft", "known_error": "Its classing of a given order agreed with a second analysis for all 137 antiferromagnets in our tests, so it is as sure as the calculated order and structure."}, "notes": ["The remaining notes are on the crystal's structure and ground state.", "r²SCAN puts the magnetic metals Cr, Fe and Co too low in energy beside many of their compounds, so one that has been made can seem unstable, most of all where that element is among its competing phases.", "r²SCAN can give a metal moments that are too large, or that the real one lacks, and can choose the wrong order."], "caution": "The crystal's structure or ground state is in some doubt; see the notes after the results.", "structure": {"cell": {"a": 6.212, "c": 2.705}, "sites": [["Co", "3f", 0.244, 0, 0], ["Co", "3g", 0.6073, 0, 0.5], ["Si", "2c", "1/3", "2/3", 0], ["B", "1b", 0, 0, 0.5]], "relaxed_in": "r²SCAN", "starting_structure": "a calculated one from the Alexandria database"}, "values": {"is_altermagnet": false, "largest_spin_moment_within_a_sphere_μB": 1.47}, "ground_state": {"method": "r²SCAN", "program": "dft", "energy_above_hull_meV_per_atom": 44, "magnetic_order": "antiferromagnetic"}, "notes_on_the_results": {"notes": ["In the calculated order, spins are parallel out to 2.53 Å, and opposed in 2/3 of the Co1–Co2 pairs at 2.63 Å and in none of the Co1–Co1 pairs at 2.71 Å. An element's sites are numbered as they come in the structure. The real crystal's pattern can be another.", "It isn't an altermagnet, since a translation takes one spin's atoms to the other's, which makes the two spins' bands the same at every k-point. None of the orders that were searched is one.", "The remaining notes are on the crystal's structure and ground state.", "In its magnetic order, a distortion strains the crystal by up to 1.3% and shifts atoms by up to 0.09 Å, which is averaged out in the structure that is given."]}}